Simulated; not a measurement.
{"formula": "In5GaBi2", "space_group": "Pbam", "property": "relaxed structure and formation energy", "method": {"name": "r²SCAN+rVV10", "program": "dft"}, "notes": ["The values with spin–orbit coupling rest on a further run, with no atom moved. All the others leave it out.", "The hull is built from a list of measured and predicted phases of these elements, in the same method. Most of those were relaxed by a learned potential and then loosely by DFT, which in a few left the potential's cell as it was.", "Without spin–orbit coupling, which lowers free atoms of Tl, Pb, Bi and Po, the cohesive energy is too high.", "The states at the Fermi level are averaged over about 0.1 eV.", "A label such as In1 counts that element's sites, in the structure's order.", "The formation energy is relative to fcc In, α-Ga and rhombohedral Bi.", "Our list of phases has no other structure of this formula, so none was compared."], "structure": {"cell": {"a": 8.739, "b": 14.333, "c": 3.401}, "sites": [["In", "2a", 0, 0, 0], ["In", "4g", 0.019, 0.2261, 0], ["In", "4h", 0.2039, 0.6252, 0.5], ["Ga", "2c", 0, 0.5, 0], ["Bi", "4h", 0.2263, 0.3832, 0.5]], "relaxed_in": "r²SCAN+rVV10", "before_relaxation": {"source": "a calculated one from the Alexandria database", "space_group": "Pbam", "cell": {"a": 8.279, "b": 14.15, "c": 3.799}, "sites": [["In", "2a", 0, 0, 0], ["In", "4g", 0.0003, 0.2385, 0], ["In", "4h", 0.2281, 0.6218, 0.5], ["Ga", "2c", 0, 0.5, 0], ["Bi", "4h", 0.2259, 0.3799, 0.5]]}}, "values": {"formation_energy_eV_per_atom": 0.069, "energy_above_hull_meV_per_atom": 89, "cohesive_energy_eV_per_atom": 2.6, "band_gap_eV": 0.0, "states_at_fermi_level_per_eV_per_atom": 0.47, "unenhanced_sommerfeld_coefficient_mJ_per_K2_per_mol_of_atoms": 1.1, "density_g_per_cm3": 8.28, "volume_Å3_per_atom": 26.62, "magnetic_order": "none", "formation_energy_with_spin_orbit_eV_per_atom": 0.071, "band_gap_with_spin_orbit_eV": 0.0, "states_at_fermi_level_with_spin_orbit_per_eV_per_atom": 0.48, "dimensions_of_bonding": 3, "is_polar": false, "nearest_neighbours_Å": {"In–Ga": 3.05, "Ga–Bi": 3.1, "In–In": 3.25}, "neighbours": {"In1": "8 In (2 at 3.25, 2 at 3.40 and 4 at 3.58 Å) and 4 Bi at 3.38 Å [cuboctahedron]", "In2": "7 In at 3.25 to 3.40 Å and 4 Bi (2 at 3.35 and 2 at 3.45 Å)", "In3": "2 Ga at 3.05 Å, 8 In at 3.29 to 3.58 Å and 3 Bi (1 at 3.47, 1 at 3.75 and 1 at 3.76 Å)", "Ga": "4 In at 3.05 Å and 4 Bi at 3.10 Å", "Bi": "2 Ga at 3.10 Å, 9 In at 3.35 to 3.76 Å and 2 Bi at 3.40 Å"}, "shortest_distances_of_other_pairs_Å": {"Ga–Ga": 3.4}, "lowest_mixture_of_other_formulas": [{"formula": "InBi", "space_group": "F-43m", "share_of_atoms": 0.5, "formation_energy_eV_per_atom": -0.04, "structure_is_from": "the Materials Project"}, {"formula": "In", "share_of_atoms": 0.375}, {"formula": "Ga", "share_of_atoms": 0.125}], "energy_above_that_mixture_meV_per_atom": 89}, "notes_on_the_results": {"notes": ["DFT reaches this structure both by itself and after a learned potential has taken the relaxation's first steps. No distortion of lower symmetry was looked for, except any that an order of spins or orbitals brings, so the crystal may be unstable against one.", "The InBi in the mixture lies 13 meV per atom below a measured form, which is in space group P4/nmm (COD 9008957).", "No lower state came from starting with parallel or opposed spins."], "on_the_method": {"known_error": "On compounds with a large volume per atom in our tests, it missed measured formation enthalpies by 0.06 eV per atom and volumes by 1.7% on average. Its competing phases and elements may have used any of our builds. Put on one zero, their energies agreed within 0.13 meV per atom in nine of ten, but about one magnetic run in fifty ended in another state."}}, "run_times": {"relaxation_and_ground_state": ["The learned potential PET-MAD, first guess at the structure, which DFT may not use (16 atoms): 23 s on 4 vCPUs (Intel Xeon).", "r²SCAN+rVV10 single point, 3 runs (16 atoms): from 33 s (84 k-points, light settings) to 53 s (24 k-points, spin-polarised) on 4 vCPUs (Intel Xeon), summing to 2.1 min.", "r²SCAN+rVV10 single point, 8 runs (light settings): from 8 s (16 atoms, 84 k-points, spin-polarised) to 29 s (32 atoms, 48 k-points, spin-polarised) on 16 vCPUs, summing to 2.1 min.", "r²SCAN+rVV10 relaxation, 5 runs (16 atoms): from 16 s (210 k-points, 5 steps) to 51 s (84 k-points, 10 steps) on 16 vCPUs, summing to 3.0 min.", "r²SCAN+rVV10 single point with band energies (16 atoms, 108 k-points, bands at 126 k-points): 15 s on 16 vCPUs (AMD EPYC).", "r²SCAN+rVV10 single point with density of states (16 atoms, 40 k-points, 320-point k-mesh for the density of states): 19 s on 16 vCPUs (Intel Xeon).", "r²SCAN+rVV10+SOC single point with density of states (16 atoms, 40 k-points, 320-point k-mesh for the density of states): 88 s on 16 vCPUs (Intel Xeon).", "Together these used 2.1 vCPU-hours."]}}